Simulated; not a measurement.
{"formula": "CsTl2CuCl5", "space_group": "I4/mcm", "property": "relaxed structure and formation energy", "method": {"name": "r²SCAN+rVV10", "program": "our DFT code"}, "notes": ["A learned potential took the relaxation's first steps, and DFT finished it. No distortion of lower symmetry was looked for, except any that an order of spins or orbitals brings, so the crystal may be unstable against one.", "The values with spin–orbit coupling rest on a further run, with no atom moved and the spins started along c. All the others leave it out. In our tests on six compounds, our DFT code and VASP differed by 0.01 eV per atom on average in the coupling's effect on the formation energy.", "The hull is built from a list of measured and predicted phases of these elements, in the same method. Most of those were relaxed by a learned potential and then loosely by DFT, which in a few left the potential's cell as it was.", "In our tests the cohesive energies of 22 transition metals missed by 0.4 eV per atom on average, and a compound carries its elements' errors in proportion.", "Without spin–orbit coupling, which lowers free atoms of Tl, Pb, Bi and Po, the cohesive energy is too high.", "A label such as Cl1 counts that element's sites, in the structure's order.", "The formation energy is relative to bcc Cs, hcp Tl, fcc Cu and Cl₂ molecules.", "Our list of phases has no other structure of this formula, so none was compared.", "r²SCAN binds monovalent Cu in halides too weakly against divalent Cu and the metal, by 0.3 to 0.5 eV for each Cu atom in our tests against measurement. So it makes the real CuCl, CuBr and CuI unstable, and halides with less Cu too stable.", "Without a U, r²SCAN+rVV10 can turn an insulating oxide or halide with moments into a metal.", "r²SCAN+rVV10 can give a metal moments that are too large, or that the real one lacks, and can choose the wrong order."], "caution": "Some of these results are doubtful; see the notes after them.", "structure": {"cell": {"a": 8.439, "c": 14.317}, "sites": [["Cs", "4a", 0, 0, 0.25], ["Tl", "8h", 0.1642, 0.6642, 0], ["Cu", "4b", 0, 0.5, 0.25], ["Cl", "4c", 0, 0, 0], ["Cl", "16l", 0.1433, 0.6433, 0.3522]], "relaxed_in": "r²SCAN+rVV10", "before_relaxation": {"source": "a calculated one from the Alexandria database", "space_group": "I4/mcm", "cell": {"a": 8.718, "c": 14.622}, "sites": [["Cs", "4a", 0, 0, 0.25], ["Tl", "8h", 0.1736, 0.6736, 0], ["Cu", "4b", 0, 0.5, 0.25], ["Cl", "4c", 0, 0, 0], ["Cl", "16l", 0.1386, 0.6386, 0.3526]]}}, "values": {"formation_energy_eV_per_atom": -1.334, "energy_above_hull_meV_per_atom": 27, "cohesive_energy_eV_per_atom": 3.13, "band_gap_eV": 0.0, "states_at_fermi_level_per_eV_per_atom": 0.32, "unenhanced_sommerfeld_coefficient_mJ_per_K2_per_mol_of_atoms": 0.75, "density_g_per_cm3": 5.1, "volume_Å3_per_atom": 28.32, "magnetic_order": "antiferromagnetic", "kind_of_order_is_decided_in_this_method": true, "net_moment_μB_per_formula_unit": 0.0, "formation_energy_with_spin_orbit_eV_per_atom": -1.294, "band_gap_with_spin_orbit_eV": 0.0, "states_at_fermi_level_with_spin_orbit_per_eV_per_atom": 0.33, "dimensions_of_bonding": 3, "is_polar": false, "nearest_neighbours_Å": {"Cu–Cl": 2.25, "Tl–Cl": 3.12, "Cs–Cl": 3.56}, "neighbours": {"Cs": "10 Cl (8 at 3.56 and 2 at 3.58 Å)", "Tl": "8 Cl (2 at 3.12, 2 at 3.15 and 4 at 3.35 Å)", "Cu": "4 Cl at 2.25 Å [CuCl₄ tetrahedron, angles 99 to 115°]", "Cl1": "4 Tl at 3.15 Å and 2 Cs at 3.58 Å", "Cl2": "1 Cu at 2.25 Å, 3 Tl (1 at 3.12 and 2 at 3.35 Å) and 2 Cs at 3.56 Å"}, "shortest_distances_of_other_pairs_Å": {"Tl–Tl": 3.92}, "lowest_mixture_of_other_formulas": [{"formula": "CsCuCl3", "space_group": "P6_122", "share_of_atoms": 0.556, "formation_energy_eV_per_atom": -1.479, "structure_is_from": "the Materials Project"}, {"formula": "TlCl", "space_group": "Pm-3m", "share_of_atoms": 0.444, "formation_energy_eV_per_atom": -1.214, "structure_is_from": "the Materials Project"}], "energy_above_that_mixture_meV_per_atom": 27}, "notes_on_the_results": {"notes": ["The states at the Fermi level are averaged over about 0.1 eV. Its bands overlap so little that this average may be what gives it most of them, so they and the Sommerfeld coefficient are only rough.", "Through its 8 Cl, Tl shares faces with 5 Tl, edges with 2 Cu, and corners with 2 Tl and 2 Cu. Through its 4 Cl, Cu shares edges with 4 Tl, and corners with 4 Tl. That count leaves out Cs.", "In its magnetic order, a distortion strains the crystal by up to 1.4% and shifts atoms by up to 0.04 Å, which is averaged out in the structure that is given. Before that averaging, Cu has 4 Cl (2 at 2.21 and 2 at 2.29 Å).", "Any gap is under 0.05 eV, as the valence and conduction bands touch or nearly do."], "on_the_method": {"known_error": "On compounds with a large volume per atom in our tests, it missed measured formation enthalpies by 0.06 eV per atom and volumes by 1.7% on average. Its competing phases and elements may have used any of our builds. Put on one zero, their energies agreed within 0.13 meV per atom in nine of ten, but about one magnetic run in fifty ended in another state."}}, "run_times": {"relaxation_and_ground_state": ["The learned potential PET-MAD, first guess at the structure, which DFT may not use (18 atoms): 13 s on 4 vCPUs (Intel Xeon).", "Our DFT code, r²SCAN+rVV10 single point, 3 runs (18 atoms): from 22 s (75 k-points, light settings) to 32 s (16 k-points, spin-polarised) on 4 vCPUs (Intel Xeon), summing to 83 s.", "Our DFT code, r²SCAN+rVV10 single point, 11 runs (spin-polarised, light settings): from 11 s (18 atoms, 75 k-points) to 70 s (36 atoms, 32 k-points) on 16 vCPUs, summing to 5.1 min.", "Our DFT code, r²SCAN+rVV10 relaxation, 6 runs (spin-polarised): from 35 s (18 atoms, 75 k-points, 6 steps) to 75 s (36 atoms, 108 k-points, 3 steps) on 16 vCPUs, summing to 5.3 min.", "Our DFT code, r²SCAN+rVV10 single point (18 atoms, 75 k-points, spin-polarised, light settings): 65 s on 16 vCPUs (Intel Xeon).", "Our DFT code, r²SCAN+rVV10 single point with band energies (36 atoms, 108 k-points, bands at 71 k-points, spin-polarised): 2.8 min on 16 vCPUs (Intel Xeon).", "Our DFT code, r²SCAN+rVV10 single point with density of states (36 atoms, 3×3×3 k-mesh, 6×6×6 k-mesh for the density of states, spin-polarised): 91 s on 16 vCPUs (Intel Xeon).", "Our DFT code, r²SCAN+rVV10+SOC single point with density of states (36 atoms, 3×3×3 k-mesh, 6×6×6 k-mesh for the density of states): 43 min on 16 vCPUs (Intel Xeon).", "Together these used 16 vCPU-hours."]}}